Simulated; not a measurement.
{"formula": "ZrTiAl2", "space_group": "P4/mmm", "property": "optical response and colour of a metal", "method": {"name": "r²SCAN", "program": "dft", "known_error": "In our tests on 21 metals, its reflectance near 633 nm missed the measured one by 4 percentage points in the median, but by 19 to 28 in copper, TiN and AuAl₂, and in an earlier test by 38 in VN."}, "notes": ["The spectrum is that of independent particles, without local fields or spin–orbit coupling. The free electrons' damping isn't calculated, but taken as 0.1 eV. The transitions between bands are smeared by 0.1 eV, and their lifetimes, which would smooth peaks and dips, are left out.", "A reflectance is a flat surface's at normal incidence, and the colour is that of its mirror reflection in daylight. They and ε are means over polarisations. The film is free-standing and has that mean ε, and the sunlight is AM1.5G. The sphere is far smaller than the wavelength, and a value for a range is a mean over photon energy.", "These are the figures of the magnetic order that is given, and can change much with that order. The plasma energy and colour can be far off if the moments are false. Its magnetic order, with its orbitals, has less symmetry than the structure, and so adds to any difference between polarisations. Domains, or warmth, would average that part out.", "The lowest plasmon is taken as the first energy at which ε₁ rises through zero with an ε₂ under 2, or under 5 if that zero is sharp. The strongest peak of energy loss can lie far higher. Over 8 eV ε₁ often grazes zero, so the plasmon can be many eV wide, and another zero could have counted. Its energy hasn't been tested against measurement.", "The remaining notes are on the crystal's structure and ground state.", "r²SCAN can give a metal moments that are too large, or that the real one lacks, and can choose the wrong order."], "caution": "The crystal's structure or ground state is in some doubt; see the notes after the results.", "structure": {"cell": {"a": 4.113, "c": 4.205}, "sites": [["Zr", "1a", 0, 0, 0], ["Ti", "1c", 0.5, 0.5, 0], ["Al", "2e", 0, 0.5, 0.5]], "relaxed_in": "r²SCAN", "starting_structure": "a calculated one from the Alexandria database"}, "values": {"unscreened_plasma_energy_of_free_electrons_eV": 3.77, "polarisation_of_plasmon_and_onset": "none, as they are those of the mean ε", "lowest_plasmon_eV": 16.2, "interband_onset_eV": null, "reflectance_percent": {"450 nm": 49, "550 nm": 49, "633 nm": 51, "650 nm": 51}, "permittivity_at_633_nm": {"ε1": 0.94, "ε2": 17}, "interband_ε2": {"0.5 eV": 71, "0.75 eV": 55, "1 eV": 28, "1.25 eV": 26, "1.5 eV": 20, "2 eV": 17, "3 eV": 15, "5 eV": 10}, "colour_CIELAB": {"L*": 75, "a*": 1, "b*": 0, "C*": 1}, "sunlight_absorbed_by_an_opaque_piece_percent": 43, "daylight_through_a_10_nm_film_percent": 27, "width_of_hyperbolic_range_eV": null, "absorption_of_a_small_sphere_in_water_um2_per_um3": {"400 to 700 nm": 15, "700 to 1350 nm": 6.3}, "mean_interband_ε2_from_800_to_2500_nm": 38}, "ground_state": {"method": "r²SCAN", "program": "dft", "energy_above_hull_meV_per_atom": 30, "magnetic_order": "antiferromagnetic"}, "notes_on_the_results": {"notes": ["The free electrons' plasma energy is 3.77 eV (3.8 across c and 3.7 along c). The mean ε₁ first rises through zero at 1.71 eV, but with an ε₂ of 18 that is too damped to count as a plasmon. The lowest zero that is sharp, or has little loss, is the plasmon at 16.20 eV.", "The mean ε₂ of the transitions between bands is already over 1 at 0.3 eV, the lowest energy that is looked at, so no onset is given. A clear window, in which it stays under 1 just above the plasmon, is looked for only where the plasmon lies under 5 eV.", "At 633 nm, by axis, ε is 1.9 + 18i across c and −1.1 + 16i along c.", "The absorption of a small sphere of it in water has no strong, clear peak between 0.5 and 5 eV, but rises to 49 μm² per μm³ by 5 eV. The sphere's plasmon needs ε₁ near −3.5 and a small ε₂.", "From 5.18 eV to 6.07 eV, ε₁ is negative for one polarisation and positive for another, and that is the widest of several such stretches. But to count as hyperbolic it has to be larger in size than ε₂ in both, and no such range is 0.05 eV wide. Within that stretch it comes nearest at 5.61 eV, where ε is −1.7 + 10i across c and 1.5 + 7.9i along c.", "The order of its spins splits polarisations that the structure makes alike, so its contrast between polarisations and any hyperbolic range may owe something to that order, and aren't given as values.", "The remaining notes are on the crystal's structure and ground state.", "In its magnetic order, a distortion strains the crystal by up to 0.2%, which is averaged out in the structure that is given."]}, "run_times": {"this_property": ["r²SCAN single point with independent-particle optics (8 atoms, 576 k-points, 288-point k-mesh for the optics, 95 bands, k·p interpolation between the k-points, spin-polarised): 50 s on 16 vCPUs (AMD EPYC)."]}}